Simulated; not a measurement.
{"formula": "SrPuO3", "space_group": "Pnma", "property": "electric field gradients and quadrupole couplings", "method": {"name": "r²SCAN+U (U = 1 eV on Pu)", "program": "dft", "known_error": "In our tests on 74 crystals, none a known magnet or with a U, 83 quadrupole couplings lay typically 10% from the measured ones, but small ones can be far off, and in four salts with nearly degenerate d orbitals Fe's Mössbauer splittings were mostly 1.6 to 3 times too large."}, "notes": ["The gradients are for atoms at rest. Vzz is the tensor's principal value of largest size. A coupling is the size of eQVzz/h, for the isotope's tabulated quadrupole moment Q (Stone, IAEA, INDC(NDS)-0833, 2021). A site's number counts its element's sites in the structure's order.", "Spin–orbit coupling is left out, which can move the gradients at and beside Pu. In our tests it moved some heavy elements' by next to nothing, and Bi's in Bi₂Se₃ by over half.", "The gradients are those of the magnetic state, whose order, uneven filling of the orbitals or slight distortion can give a site a gradient or an asymmetry that the structure's symmetry forbids. Where it makes a site's atoms differ, the largest is given. An NQR line leaves out the hyperfine field of that order, which would split it.", "The remaining notes are on the crystal's structure and ground state.", "r²SCAN+U can choose the wrong magnetic order, or give one to a crystal that really has none."], "caution": "The crystal's structure or ground state is in some doubt; see the notes after the results.", "values": {"sites": {"Sr": {"Vzz_1e21_V_per_m2": -5.78, "asymmetry": 0.44, "isotope": "87Sr", "quadrupole_coupling_size_MHz": 42.6, "highest_NQR_line_MHz": 6.99}, "Pu": {"Vzz_1e21_V_per_m2": null}, "O1": {"Vzz_1e21_V_per_m2": 0.77, "asymmetry": 0.76, "Vzz_axis": "along b", "isotope": "17O", "quadrupole_coupling_size_MHz": 0.477, "highest_NQR_line_MHz": 0.131}, "O2": {"Vzz_1e21_V_per_m2": 1.49, "asymmetry": 0.77, "Vzz_axis": "at 65° to its shortest bond (to Pu)", "isotope": "17O", "quadrupole_coupling_size_MHz": 0.924, "highest_NQR_line_MHz": 0.254}}}, "structure": {"cell": {"a": 6.164, "b": 8.56, "c": 5.965}, "sites": [["Sr", "4c", 0.048, 0.25, 0.4864], ["Pu", "4a", 0, 0, 0], ["O", "4c", 0.4521, 0.25, 0.6044], ["O", "8d", 0.2043, 0.5574, 0.7022]], "relaxed_in": "r²SCAN+U (U = 1 eV on Pu)", "starting_structure": "a calculated one from the Open Quantum Materials Database"}, "ground_state": {"method": "r²SCAN+U", "program": "dft", "energy_above_hull_meV_per_atom": 26, "magnetic_order": "ferromagnetic"}, "notes_on_the_results": {"notes": ["In 10²¹ V/m², Vzz comes out as −26.1 (asymmetry 0.69) at Pu. That isn't given as a value, since the f shell may be partly filled, and this calculation can't be relied on for which of its orbitals are filled.", "By Löwdin's projections, O1's p orbital along the axis of Vzz holds 1.59 electrons, and the two across it 1.65 each on average; O2's p orbital along the axis of Vzz holds 1.61 electrons, and the two across it 1.63 each on average. These counts move charge from anions to cations, so they compare only between sites with like neighbours, and to about 0.03 electron. In our tests an imbalance of under 0.2 electron followed the gradient poorly.", "The remaining notes are on the crystal's structure and ground state.", "The ground state's moments on plutonium are the spins alone, without the orbital moments that spin–orbit coupling brings. The real moments on plutonium, and their order, may be quite different, or they may vanish.", "The electrons with a U may settle in several states, and this is the lowest that a search found in this cell."]}, "run_times": {"this_property": ["r²SCAN+U single point with electric field gradients (20 atoms, 256 k-points, spin-polarised): 96 s on 16 vCPUs (Intel Xeon).", "r²SCAN+U single point (20 atoms, 256 k-points, spin-polarised): 1.9 min on 16 vCPUs (Intel Xeon).", "Together these used 57 vCPU-minutes."]}}